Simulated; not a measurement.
{"formula": "Y12Co5Ge", "space_group": "Immm", "property": "magnetic ground state among collinear orders", "method": {"name": "r²SCAN", "program": "dft", "known_error": "On metals of V to Ni other than oxides and halides in our tests, it told rightly whether a magnet has a net moment or is an antiferromagnet in 82 of 96, made strong magnets' net moments 14% too large on average, and gave moments to 13 of 22 that have no magnetic order. Its competing phases and elements may have used any of our builds. Put on one zero, their energies agreed within 0.13 meV per atom in nine of ten, but about one magnetic run in fifty ended in another state."}, "notes": ["The moments are spins alone, and a site's is that within a sphere whose radius is about 0.4 of its atom's shortest bond.", "A label such as Y1 counts that element's sites, in the structure's order.", "r²SCAN puts the magnetic metals Cr, Fe and Co too low in energy beside many of their compounds, so one that has been made can seem unstable, most of all where that element is among its competing phases.", "Plain r²SCAN's moments in the antiferromagnetic metals that we tested were about right where the measured ones are large, but 1 to 2 μB too high where those are about 2 μB or less. Plain r²SCAN also gives moments, small or large, to many metals that have no magnetic order."], "caution": "Some of these results are doubtful; see the notes after them.", "values": {"magnetic_order": "antiferromagnetic", "kind_of_order_is_decided_in_this_method": true, "net_moment_μB_per_formula_unit": 0.0, "site_moments_μB": {"Y1": [0.15, -0.15], "Y2": [0.08, -0.08], "Y3": [0.03, -0.03], "Co1": [1.51, -1.51], "Co2": [1.03, -1.03], "Co3": [1.03, -1.03]}, "list_of_orders": [{"order": "the ground state's order (spins opposed in none of the Co3–Co3 pairs at 2.16 Å, none of the Co1–Co2 pairs at 3.63 Å, none of the Co2–Co3 pairs at 3.97 Å and all of the Co1–Co3 pairs at 4.83 Å)", "energy_meV_per_magnetic_atom": -9.1}, {"order": "spins opposed in none of the Co3–Co3 pairs at 2.16 Å, none of the Co1–Co2 pairs at 3.63 Å, all of the Co2–Co3 pairs at 3.97 Å and all of the Co1–Co3 pairs at 4.83 Å", "energy_meV_per_magnetic_atom": -2.0}, {"order": "parallel spins on Co1, Co2 and Co3", "energy_meV_per_magnetic_atom": 0}, {"order": "spins opposed in all of the Co3–Co3 pairs at 2.16 Å, none of the Co1–Co2 pairs at 3.63 Å, all of the Co2–Co3 pairs at 3.97 Å and half of the Co1–Co3 pairs at 4.83 Å (0.2 to 1.5 μB on Co)", "energy_meV_per_magnetic_atom": 8.7}]}, "structure": {"cell": {"a": 9.414, "b": 9.517, "c": 9.776}, "sites": [["Y", "8l", 0, 0.1961, 0.2183], ["Y", "8m", 0.3003, 0, 0.3167], ["Y", "8n", 0.2862, 0.1823, 0], ["Co", "2a", 0, 0, 0], ["Co", "4g", 0, 0.381, 0], ["Co", "4j", 0.5, 0, 0.1104], ["Ge", "2c", 0.5, 0.5, 0]], "relaxed_in": "r²SCAN", "starting_structure": "a guess, made by putting other elements into a known structure and scaling its cell"}, "ground_state": {"method": "r²SCAN", "program": "dft", "energy_above_hull_meV_per_atom": 24}, "notes_on_the_results": {"notes": ["By their coarse meshes of k-points, the list's energies can be several meV off.", "Spins are parallel out to 3.97 Å, and opposed in all of the Co1–Co3 pairs at 4.83 Å and in none of the Co1–Co2 pairs at 5.89 Å. The spins form alternating (100) layers, 4.7 Å apart.", "This is the lowest state found from 23 collinear starts. The list's distances and energies, per Co, are from rougher runs with fewer k-points, on the structure relaxed from parallel spins. With the full k-points, and relaxed only where that promised a gain, this state lies 8.9 meV per Co below the state whose large Co spins are parallel. Relaxing this order promised next to no gain, so its structure is the one to which the parallel start relaxed. The list leaves out further states, from +11.4 up."]}}